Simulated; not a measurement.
{"formula": "Rb2LiDyBr6", "space_group": "Fm-3m", "property": "electric field gradients and quadrupole couplings", "method": {"name": "r²SCAN+rVV10", "program": "our DFT code", "known_error": "In our tests on 74 crystals, 83 quadrupole couplings of various elements lay typically 10% from the measured ones, and within 25% four times in five, though small ones can be far off."}, "notes": ["The gradients are for atoms at rest. Vzz is the tensor's principal value of largest size. A coupling is the size of eQVzz/h, for the isotope's tabulated quadrupole moment Q (Stone, IAEA, INDC(NDS)-0833, 2021).", "Any hyperfine field from the 4f moments of Dy is left out.", "The remaining notes are on the crystal's structure and ground state.", "Dy is calculated as trivalent, with its 4f electrons held in the core, so their moment and levels are left out. Its PAW file is pslibrary's, regenerated with an added f projector that was set by agreement with VASP.", "The gap in r²SCAN+rVV10 is usually too narrow, but the 4f levels that are left out, above all Pr's and Tb's, can really lie inside a wide gap, and make the real one narrower still."], "structure": {"cell": {"a": 10.848}, "sites": [["Rb", "8c", 0.25, 0.25, 0.25], ["Li", "4a", 0, 0, 0], ["Dy", "4b", 0.5, 0.5, 0.5], ["Br", "24e", 0.246, 0, 0]], "relaxed_in": "r²SCAN+rVV10", "starting_structure": "a measured one from the Crystallography Open Database"}, "values": {"sites": {"Rb": {"Vzz_1e21_V_per_m2": 0.0}, "Li": {"Vzz_1e21_V_per_m2": 0.0}, "Dy": {"Vzz_1e21_V_per_m2": 0.0}, "Br": {"Vzz_1e21_V_per_m2": 8.58, "asymmetry": 0.0, "Vzz_axis": "along ⟨100⟩ (along its bonds to Dy and Li)", "isotope": "79Br", "quadrupole_coupling_size_MHz": 64.0, "highest_NQR_line_MHz": 32.0}}}, "ground_state": {"method": "r²SCAN+rVV10", "program": "our DFT code", "energy_above_hull_meV_per_atom": 11, "magnetic_order_without_4f_moments": "none"}, "notes_on_the_results": {"notes": ["Among the atoms of Br, Vzz lies along 3 different directions.", "By Löwdin's projections, Br's p orbital along the axis of Vzz holds 1.79 electrons, and the two across it 1.89 each on average. These counts move charge from anions to cations, so they compare only between sites with like neighbours, and to about 0.03 electron. In our tests an imbalance of under 0.2 electron followed the gradient poorly.", "The remaining notes are on the crystal's structure and ground state.", "The crystal's relaxation began in space group I4/mmm with 10 atoms in the primitive cell, and ended within 0.03 Å of the higher symmetry of space group Fm-3m."]}, "run_times": {"this_property": ["Our DFT code, r²SCAN+rVV10 single point with electric field gradients (10 atoms, 5×5×5 k-mesh): 11 s on 4 vCPUs (AMD EPYC).", "Our DFT code, r²SCAN+rVV10 single point (10 atoms, 5×5×5 k-mesh): 13 s on 4 vCPUs (AMD EPYC).", "Together these used 96 vCPU-seconds."]}}